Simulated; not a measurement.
{"formula": "CuAl", "space_group": "C2/m", "property": "electron–phonon coupling and superconductivity", "method": {"name": "Harmonic phonons and their coupling to the electrons by linear response in r²SCAN, without spin–orbit coupling, and then the isotropic Eliashberg equations, with an assumed μ* of 0.13, the conventional value (arXiv:cond-mat/9604124), which we take at the phonons' root mean square energy", "program": "dft", "known_error": "In our tests on 39 superconductors it gave 0.3 to 5.5 times the measured transition temperature, and typically 1.3 times, on 20 its λ was typically 1.5 times the value inferred from experiment, and a few metals that hardly superconduct, or don't, got transitions of up to 12 K."}, "notes": ["The mesh of phonons stands for a supercell 12 Å wide. The electrons' smearing of 0.4 eV, with which the phonons were calculated, can hide a weak charge-density wave.", "A transition temperature of zero means that none was found down to 0.1 K."], "structure": {"cell": {"a": 11.989, "b": 4.064, "c": 6.859, "beta": 124.98}, "sites": [["Cu", "2a", 0, 0, 0], ["Cu", "4i", 0.1088, 0, 0.4455], ["Cu", "4i", 0.2579, 0, 0.2753], ["Al", "2d", 0, 0.5, 0.5], ["Al", "4i", 0.1557, 0, 0.8499], ["Al", "4i", 0.3773, 0, 0.7591]], "relaxed_in": "r²SCAN", "starting_structure": "a measured one from the Crystallography Open Database"}, "values": {"electron_phonon_coupling_lambda": 0.2, "lambda_by_the_element_that_moves": {"Cu": 0.1, "Al": 0.1}, "three_lowest_branches_share_of_lambda_percent": 14, "most_strongly_coupled_share_of_the_zone_that_gives_half_of_lambda_percent": 40, "superconducting_temperature_K": 0.0, "superconducting_temperature_at_other_mu_star_K": {"0.10": 0, "0.16": 0}, "superconducting_temperature_anisotropic_K": 0.0, "sommerfeld_coefficient_with_phonon_enhancement_mJ_per_K2_per_mol_of_formula_units": 1.1, "states_of_both_spins_at_fermi_level_per_eV_per_atom": 0.19, "plasma_energy_eV": 6.8, "root_mean_square_fermi_speed_1e6_m_per_s": 1.12, "coupling_weighted_logarithmic_mean_phonon_energy_meV": 23, "coupling_weighted_root_mean_square_phonon_energy_meV": 27, "lambda_times_mean_square_phonon_energy_meV2": 150, "phonon_energy_below_which_half_of_lambda_lies_meV": 23, "highest_phonon_energy_meV": 50}, "measured": ["The measured resistivity is 8.7 μΩ cm, at an unstated temperature (quoted by Soulié et al., arXiv:2405.02046, 2024).", "A measured resistivity includes scattering by defects, and in a magnet by spins."], "ground_state": {"method": "r²SCAN", "program": "dft", "energy_above_hull_meV_per_atom": 0, "magnetic_order": "none"}, "notes_on_the_results": {"notes": ["With an eighth of the points on the mesh for the Fermi surface, λ comes out within 1%. The full mesh's density of states is within 3% of the converged one. The phonons' own mesh wasn't refined. The phonons were calculated directly at only some of the wavevectors that would double the primitive cell, so an instability there could be missed. They are only interpolated at q = (0.5, 0.5, 0), q = (0.5, 0.5, −0.5), q = (1, 0, 0), q = (1, 0, −0.5) and q = (1.5, 0.5, −0.5) in the reciprocal axes of the cell that is given."]}, "run_times": {"this_property": ["r²SCAN single point, 2 runs (10 atoms): 3 s (72 k-points) and 28 s (672 k-points) on 4 vCPUs.", "r²SCAN relaxation (10 atoms, 288 k-points, 4 steps): 30 s on 4 vCPUs (Intel Xeon Platinum 8259CL).", "r²SCAN DFPT electron–phonon coupling with its ground state, Boltzmann resistivity and Eliashberg equations (10 atoms, 324 k-points, 12-point q-mesh, 6,144-point fine k- and q-mesh): 6.2 h on 60 vCPUs (Intel Xeon).", "Together these used 374 vCPU-hours."]}}